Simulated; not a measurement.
{"formula": "Mn3Al9Si", "space_group": "P6_3/mmc", "property": "surface energy and work function", "of": {"face": "(1 0 -1 1)", "terminations": ["Si, with Al at 0.16 Å beneath it as cut", "Al, with 2 Mn at 0.50 Å beneath it as cut"]}, "method": {"name": "r²SCAN on a slab", "program": "dft", "known_error": "In our r²SCAN tests on four faces of Fe and Ni, work functions were 0.25 to 1.0 eV too low, and Fe's mean surface energy matched measurement; other magnets' are untested."}, "notes": ["The slab was started in the crystal's magnetic order, and no other was tried at the face.", "The surface stress is rough: in our test on one face of a metal, it went from 0.8 to 1.9 N/m with the mesh and the thickness.", "The moments are sizes, for each element's outermost atoms, however deep those lie. Each is within a sphere whose radius is about 0.4 of its atom's shortest bond, so a change in that bond at the face changes the value by that alone.", "The cut breaks 32.0 Al–Al (2.77 to 2.93 Å), 16.0 Mn–Al (2.44 to 2.70 Å), 4.0 Al–Si (2.66 Å) and 4.0 Mn–Si (2.44 Å) bonds per nm², for the two new faces together.", "The slab's two sides differ, so its energy and stress are their means, and any pair of numbers is in the order of the terminations.", "The slab is bare and stoichiometric. A learned potential (PET-OMat) chose its cut and starting positions, from which r²SCAN relaxed it, with its middle held. A reconstruction may have been missed, and no other thickness was tried.", "The remaining notes are on the crystal's structure and ground state.", "r²SCAN can give a metal moments that are too large, or that the real one lacks, and can choose the wrong order."], "structure": {"cell": {"a": 7.467, "c": 7.682}, "sites": [["Mn", "6h", 0.1166, 0.2332, 0.25], ["Al", "6h", 0.4573, 0.9146, 0.25], ["Al", "12k", 0.2025, 0.405, 0.5619], ["Si", "2a", 0, 0, 0]], "relaxed_in": "r²SCAN", "starting_structure": "a calculated one from the Materials Project", "slab": {"atoms": 78, "thickness_A": 14.8, "surface_cell": {"a": 7.47, "b": 10.71, "gamma": 69.6}}}, "values": {"mean_surface_energy_J_per_m2": 1.54, "work_function_eV": [4.64, 4.33], "mean_tensile_surface_stress_averaged_over_directions_N_per_m": 1.6, "outer_atoms_move_out_from_slab_middle_A": [{"Si": 0.02}, {"Al": 0.03}], "moment_within_spheres_of_topmost_atoms_μB": [{"Mn": 2.95}, {"Mn": 3.49}], "their_moment_within_spheres_in_the_crystal_μB": [{"Mn": 1.94}, {"Mn": 1.94}]}, "ground_state": {"method": "r²SCAN", "program": "dft", "energy_above_hull_meV_per_atom": 0, "magnetic_order": "ferromagnetic"}, "notes_on_the_results": {"notes": ["Another cut of this face gives 1.51 J/m², as the mean of its two sides."]}, "run_times": {"this_property": ["The learned potential PET-OMat, first guess at the structure, which DFT may not use (26 atoms): 8 s on 4 vCPUs (Intel Xeon).", "The learned potential PET-OMat, screening and relaxations of candidate slabs, 4 runs: from 55 s (at most 96 atoms, 1 face) to 2.8 min (at most 200 atoms, 8 faces) on 16 vCPUs (AMD EPYC), summing to 6.5 min.", "r²SCAN relaxation in a fixed cell, 4 runs (25 k-points, spin-polarised, cell with vacuum): from 4.8 min (52 atoms, 4 steps) to 28 min (78 atoms, 6 steps) on 16 vCPUs, summing to 65 min.", "r²SCAN single point, 7 runs (spin-polarised): from 56 s (26 atoms, 576 k-points) to 45 min (78 atoms, 64 k-points, cell with vacuum) on 16 vCPUs, summing to 88 min.", "Together these used 42 vCPU-hours.", "These runs were for 4 cuts of its faces together."]}}